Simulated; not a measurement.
{"property": "binding energies and charge levels of a defect pair", "host": "silicon", "formula": "Si", "space_group": "Fd-3m", "defect": "Pt on a site of Si next to Te on a site of Si", "symbol": "Pt_Si–Te_Si", "method": "The defects' values and the gaps are calculated by DFT, and not measured. The main ones are the hybrid HSE06's, with r²SCAN's beside them where those were obtained. The program is the DFT code, a plane-wave PAW code, at 420 eV, with one mean-value k-point in each supercell. In every functional the cell is held at r²SCAN's lattice, and the host's sites and the distances between them are r²SCAN's. At each charge r²SCAN relaxed many starts in the small cell (sites, bonds made or broken, spins and random moves), and the best of those in the main cell. HSE06 then relaxed the best few at the charges that might be stable, with further starts where a carrier might settle on one atom. In the main cell the lowest states' energies add r²SCAN's change from that k-point to a 2×2×2 mesh. Charged cells have Kumagai and Oba's correction (Phys. Rev. B 89, 195205), by our own code, with the static permittivity. Band edges are the perfect crystal's in the same functional, a hybrid's from a coarse mesh plus r²SCAN's change to a fine one, and they aren't shifted to the measured gap. As a check of the size, r²SCAN's lowest structures were relaxed again in the large cell. There is no spin–orbit coupling, dispersion term or vibrational energy. Each run's spin is collinear and fixed. Open shells with no net spin were tried only on dangling bonds in a covalent crystal, or where some moments had turned over by themselves. Holes on separate anions were mostly tried only with parallel spins, so their net spin is undecided.", "known_error": "Against 60 measured levels of pairs, most of them in Si and none a deep one in an oxide, this method's HSE06 missed by 0.09 eV on average and by at most 0.42, so close levels or spins may be in the wrong order, and 14 of the 60 came out metastable or at or beyond a band's edge. Against 18 measured binding energies HSE06 missed by 0.21 eV on average and by at most 0.74, nearly always binding too strongly. Other functionals' values weren't checked against measurements. Levels in wide-gap oxides and nitrides are probably less sure, since they move with the share of exact exchange. The large cell moved about 95% of r²SCAN's levels and bindings by 0.09 eV or less, though it tends to move a layered host's further. Searching 61 defects again, with three times the random moves, found a lower state in HSE06 for 5 of them, by 0.2 to 0.5 eV, and at 7 of 183 stable charges.", "definitions": "The two parts are nearest neighbours of their kinds of site, and an interstitial lies beside its partner or on an atom beside it. A binding energy is the separate parts' energy less the pair's, so it's positive where they attract. At a fixed charge the parts share it in the cheapest way that their counted states allow, which may leave a hole (h⁺) or an electron (e⁻) to the crystal. At a given Fermi level each has its own stable charge, and electrons come and go at that level. A neutral defect is the lowest of its neutral state and its charged ones with their carriers given to the crystal, at the band's edge or self-trapped. Each charge has the lowest sites, shape and spin that were found for it, so a level may join states on unlike sites. Levels are thermodynamic. Stable charges, structures and unlabelled values are HSE06's. A level at or just beyond an edge is of a localised state, and may lie inside the real gap, above all where HSE06's is too narrow. Another functional's values are for the same charges, from its own valence band, and may lie outside its own gap. They're left out where no such state was obtained in it, or its lowest isn't counted. A state isn't counted if a carrier has over 30% of its weight spread on the far half of the atoms, so shallow, hydrogen-like levels are missing, and such a donor or acceptor shows as charged across the gap. Nor is one in which the host breaks down at an extreme charge, by joining its anions with more holes than the parts bring or by further atoms leaving their sites, though most that have a milder charge's shape do count, as do most pairs with v_O at +2. Such states weren't searched in full. A state's energy is its cell's less the perfect cell's, with its electrons exchanged at the valence band's top and no reservoir for its atoms. Its nearest atoms are in Å from its middle. An atom's moment is the spin in its share of the cell, which can be a neighbour's dangling bond's. A small v is a vacancy.", "notes_with_values_in_HSE06_unless_they_name_another_method": ["Some of these results are doubtful; see the notes after them."], "band_gap_eV": {"HSE06": 1.14, "r2SCAN": 0.77}, "binding_energies": {"at_fixed_charge": [{"reaction": "Pt_Si(0) + Te_Si(+2) → Pt_Si–Te_Si(+2)", "binding_eV": {"HSE06": 0.83, "r2SCAN": 0.78, "r2SCAN_in_the_large_cell": 0.75}}, {"reaction": "Pt_Si(0) + Te_Si(+1) → Pt_Si–Te_Si(+1)", "binding_eV": {"HSE06": 1.3, "r2SCAN": 1.1, "r2SCAN_in_the_large_cell": 1.06}}, {"reaction": "Pt_Si(-1) + Te_Si(+1) → Pt_Si–Te_Si(0)", "binding_eV": {"HSE06": 1.51, "r2SCAN": 1.27, "r2SCAN_in_the_large_cell": 1.29}}], "by_fermi_level_in_HSE06": [{"fermi_level": "the valence band's top", "reaction": "Pt_Si(+2) + Te_Si(+2) + 2 e⁻ → Pt_Si–Te_Si(+2)", "binding_eV": {"HSE06": 0.39}}, {"fermi_level": "mid-gap", "reaction": "Pt_Si(0) + Te_Si(+2) + e⁻ → Pt_Si–Te_Si(+1)", "binding_eV": {"HSE06": 1.14}}, {"fermi_level": "the conduction band's bottom", "reaction": "Pt_Si(-1) + Te_Si(0) → Pt_Si–Te_Si(0) + e⁻", "binding_eV": {"HSE06": 1.37}}], "between_neutral_defects_in_HSE06": {"binding_eV": {"HSE06": 1.67}, "with_their_carriers_in_the_crystal": []}, "further_apart_in_r2SCAN": {"charge": 0, "about": "Some pairings beyond nearest neighbours, on the nearest pair's kinds of site, each relaxed once at its spin, with no search. A negative energy means that it's bound more strongly.", "pairings": [{"sites_apart_Å": 3.85, "energy_above_the_nearest_pair_eV": {"r2SCAN": 0.51}}, {"sites_apart_Å": 4.52, "energy_above_the_nearest_pair_eV": {"r2SCAN": 0.82}}, {"sites_apart_Å": 5.45, "energy_above_the_nearest_pair_eV": {"r2SCAN": 1.0}}]}}, "stable_charges_in_HSE06": [2, 1, 0], "charge_transition_levels": [{"transition": "(+2/+1)", "above_valence_band_eV": {"HSE06": 0.26, "r2SCAN": 0.09, "r2SCAN_in_the_large_cell": 0.09}, "below_conduction_band_in_HSE06_eV": 0.88}, {"transition": "(+1/0)", "above_valence_band_eV": {"HSE06": 0.64, "r2SCAN": 0.45, "r2SCAN_in_the_large_cell": 0.44}, "below_conduction_band_in_HSE06_eV": 0.51}], "levels_at_or_just_beyond_an_edge_in_HSE06": [{"transition": "(0/-1)", "above_valence_band_eV": {"HSE06": 1.17, "r2SCAN": 0.9, "r2SCAN_in_the_large_cell": 0.91}, "below_conduction_band_in_HSE06_eV": -0.02}], "parts_alone": {"Pt_Si": {"stable_charges_in_HSE06": [2, 1, 0, -1], "charge_transition_levels": [{"transition": "(+2/+1)", "above_valence_band_eV": {"HSE06": 0.05, "r2SCAN": -0.06, "r2SCAN_in_the_large_cell": -0.04}, "below_conduction_band_in_HSE06_eV": 1.09}, {"transition": "(+1/0)", "above_valence_band_eV": {"HSE06": 0.38, "r2SCAN": 0.27, "r2SCAN_in_the_large_cell": 0.26}, "below_conduction_band_in_HSE06_eV": 0.76}, {"transition": "(0/-1)", "above_valence_band_eV": {"HSE06": 0.84, "r2SCAN": 0.63, "r2SCAN_in_the_large_cell": 0.67}, "below_conduction_band_in_HSE06_eV": 0.3}]}, "Te_Si": {"stable_charges_in_HSE06": [2, 1, 0], "charge_transition_levels": [{"transition": "(+2/+1)", "above_valence_band_eV": {"HSE06": 0.74, "r2SCAN": 0.4, "r2SCAN_in_the_large_cell": 0.4}, "below_conduction_band_in_HSE06_eV": 0.41}, {"transition": "(+1/0)", "above_valence_band_eV": {"HSE06": 1.01, "r2SCAN": 0.68, "r2SCAN_in_the_large_cell": 0.66}, "below_conduction_band_in_HSE06_eV": 0.13}]}}, "states": [{"method": "HSE06, with r²SCAN's change to the finer mesh in its energy", "charge": 2, "stable_for_fermi_levels_eV": [0.0, 0.26], "net_spin_μB": 0, "structure": "One Pt lies on a 4-fold site of Si, with 3 Si at 2.32 to 2.34 Å and 1 Te at 2.60 Å. One Te lies on a 4-fold site of Si, with 3 Si at 2.56 to 2.58 Å and 1 Pt at 2.60 Å. Those two atoms are 2.60 Å apart.", "energy_eV": {"HSE06": -18236.533}, "of_which_Kumagai_Oba_correction_eV": 0.584, "nearest_atoms": ["Pt -0.77 0.72 0.77", "Te 0.77 -0.72 -0.77", "Si -2.19 -0.44 2.19", "Si 0.45 2.14 2.18", "Si -2.17 2.14 -0.45", "Si 2.18 0.89 -2.18", "Si -0.88 -2.15 -2.14", "Si 2.14 -2.15 0.88"], "next_state_found": {"method": "HSE06", "higher_by_eV": {"HSE06": 0.44}, "net_spin_μB": 2, "structure": "One Pt lies on a 4-fold site of Si, with 3 Si at 2.33 to 2.35 Å and 1 Te at 2.59 Å. One Te lies on a 4-fold site of Si, with 3 Si at 2.58 Å and 1 Pt at 2.59 Å. Those two atoms are 2.59 Å apart. Its largest moments, in μB, are 0.41 on Pt, 0.25 on Si, 0.13 on Te, 0.10 on Si and 0.10 on Si."}}, {"method": "HSE06, with r²SCAN's change to the finer mesh in its energy", "charge": 1, "stable_for_fermi_levels_eV": [0.26, 0.64], "net_spin_μB": 1, "structure": "One Pt lies on a 4-fold site of Si, with 3 Si at 2.32 to 2.33 Å and 1 Te at 2.59 Å. One Te lies on a 4-fold site of Si, with 3 Si at 2.56 to 2.57 Å and 1 Pt at 2.59 Å. Those two atoms are 2.59 Å apart. Its largest moments, in μB, are 0.24 on Pt and 0.19 on Si.", "energy_eV": {"HSE06": -18236.272}, "of_which_Kumagai_Oba_correction_eV": 0.196, "nearest_atoms": ["Pt -0.71 0.76 -0.76", "Te 0.71 -0.76 0.76", "Si -2.18 2.05 0.48", "Si -2.19 -0.49 -2.05", "Si 0.54 2.15 -2.15", "Si -0.87 -2.19 2.19", "Si 2.16 0.83 2.17", "Si 2.15 -2.17 -0.83"], "next_state_found": {"method": "HSE06", "higher_by_eV": {"HSE06": 0.48}, "net_spin_μB": 1, "structure": "One Pt lies between the sites, with 6 Si at 2.33 to 2.81 Å. One Te lies on a 4-fold site of Si, with 3 Si at 2.59 Å. A 4-fold site of Si is empty, 1.50 Å from the Pt and 2.19 Å from the Te. Those two atoms are 3.69 Å apart. Its largest moments, in μB, are 0.24 on Si and 0.17 on Pt."}}, {"method": "HSE06, with r²SCAN's change to the finer mesh in its energy", "charge": 0, "stable_for_fermi_levels_eV": [0.64, 1.14], "net_spin_μB": 0, "structure": "One Pt lies on a 4-fold site of Si, with 3 Si at 2.29 to 2.32 Å and 1 Te at 2.58 Å. One Te lies on a 4-fold site of Si, with 3 Si at 2.56 to 2.57 Å and 1 Pt at 2.58 Å. Those two atoms are 2.58 Å apart.", "energy_eV": {"HSE06": -18235.635}, "of_which_Kumagai_Oba_correction_eV": 0, "nearest_atoms": ["Pt 0.78 0.77 0.68", "Te -0.78 -0.77 -0.68", "Si 1.88 -0.55 2.19", "Si -0.55 1.89 2.19", "Si 2.09 2.11 -0.68", "Si -2.24 -2.23 0.83", "Si 0.74 -2.22 -2.17", "Si -2.22 0.75 -2.17"], "next_state_found": {"method": "HSE06, with r²SCAN's change to the finer mesh in its energy", "higher_by_eV": {"HSE06": 0.03}, "net_spin_μB": 2, "structure": "One Pt lies on a 4-fold site of Si, with 3 Si at 2.31 Å and 1 Te at 2.57 Å. One Te lies on a 4-fold site of Si, with 3 Si at 2.56 Å and 1 Pt at 2.57 Å. Those two atoms are 2.57 Å apart. Its largest moments, in μB, are 0.48 on Pt, 0.21 on Si, 0.21 on Si and 0.20 on Si."}}, {"method": "HSE06, with r²SCAN's change to the finer mesh in its energy", "charge": -1, "stable_for_fermi_levels_eV": null, "net_spin_μB": 1, "structure": "One Pt lies on a 4-fold site of Si, with 3 Si at 2.29 to 2.30 Å and 1 Te at 2.55 Å. One Te lies on a 4-fold site of Si, with 1 Pt at 2.55 Å and 3 Si at 2.56 Å. Those two atoms are 2.55 Å apart. Its largest moments, in μB, are 0.24 on Pt, 0.14 on Si and 0.12 on Si.", "energy_eV": {"HSE06": -18234.469}, "of_which_Kumagai_Oba_correction_eV": -0.002}, {"method": "HSE06, with r²SCAN's change to the finer mesh in its energy", "charge": -2, "stable_for_fermi_levels_eV": null, "net_spin_μB": 0, "structure": "One Si lies between the sites, with 3 Si at 2.26 to 2.36 Å and 1 Pt at 2.43 Å. One Te lies on a 4-fold site of Si, with 4 Si at 2.60 to 3.31 Å. One Pt lies 0.35 Å from a 4-fold site of Si, with 5 Si at 2.32 to 2.43 Å. A 4-fold site of Si is empty, 1.18 Å from the Si, 2.15 Å from the Te and 3.51 Å from the Pt.", "energy_eV": {"HSE06": -18233.059}, "of_which_Kumagai_Oba_correction_eV": 0.187}], "search": {"charges_tried": [-2, -1, 0, 1, 2, 3, 4], "r2SCAN_relaxations_in_the_small_cell": 353, "r2SCAN_relaxations_in_the_main_cell": 17, "HSE06_relaxations": 12}, "host_crystal": {"lattice": "relaxed in r²SCAN", "primitive_cell_Å": ["0.0000 2.7221 -2.7221", "-2.7221 -2.7221 0.0000", "0.0000 2.7221 2.7221"], "atoms_Å": ["Si -2.0415 0.6805 -2.0416", "Si -0.6805 2.0416 2.0416"], "static_permittivity_in_r2SCAN_xx_yy_zz": [11.7, 11.7, 11.7], "supercells": {"small": {"atoms": 64, "nearest_image_Å": 10.9}, "main": {"atoms": 216, "nearest_image_Å": 16.3, "matrix": [[-3, -6, -3], [-3, 0, 3], [-3, 0, -3]], "k_point": [0.23, -0.23, -0.25]}, "large": {"atoms": 512, "nearest_image_Å": 21.8}}}, "notes_on_the_results": {"notes_with_values_in_HSE06_unless_they_name_another_method": ["Pt_Si–Te_Si(0) has another spin within 0.1 eV, so its spin is undecided.", "Pt_Si(0) has another spin within 0.1 eV, so its spin is undecided.", "Pt_Si(-1) has another spin within 0.1 eV, so its spin is undecided."]}, "run_times": ["search of many r²SCAN relaxations, four at a time, in the small cell, 11 runs (64 atoms): 532 to 1,133 s each on 16 vCPUs (AMD EPYC).", "r²SCAN relaxation, in the main cell, 21 runs: 70 to 325 s each on 8 vCPUs (AMD EPYC, Intel Xeon).", "HSE06 band edges, in the primitive cell (2 atoms): 7 s on 32 vCPUs (AMD EPYC).", "r²SCAN band edges, in the primitive cell, 2 runs (2 atoms): 6 to 14 s each on 32 vCPUs (AMD EPYC).", "HSE06 relaxation, in the main cell, 13 runs: 7 to 19 s each on one H100.", "r²SCAN single point, in the main cell on 2×2×2 k-points, 19 runs: 87 to 333 s each on 16 vCPUs (AMD EPYC).", "r²SCAN single point, in the main cell, 8 runs: 66 to 165 s each on 8 vCPUs (AMD EPYC).", "r²SCAN relaxation, in the large cell: 113 s on 32 vCPUs (AMD EPYC).", "r²SCAN relaxation, in the large cell, 4 runs: 10 to 33 s each on one H100."]}